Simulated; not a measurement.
{"formula": "CoTa2Se6", "space_group": "P-1", "property": "relaxed structure and formation energy", "method": {"name": "r²SCAN+rVV10", "program": "dft", "known_error": "On layered crystals in our tests, it missed measured formation enthalpies by 0.08 eV per atom and volumes by 1.9% on average. Its competing phases and elements may have used any of our builds. Put on one zero, their energies agreed within 0.13 meV per atom in nine of ten, but about one magnetic run in fifty ended in another state."}, "notes": ["The values with spin–orbit coupling rest on a further run, with no atom moved and the spins started along c. All the others leave it out.", "The hull is built from a list of measured and predicted phases of these elements, in the same method. Most of those were relaxed by a learned potential and then loosely by DFT, which in a few left the potential's cell as it was.", "In our tests the cohesive energies of 22 transition metals missed by 0.4 eV per atom on average, and a compound carries its elements' errors in proportion.", "The states at the Fermi level are averaged over about 0.1 eV.", "A label such as Se1 counts that element's sites, in the structure's order.", "The formation energy is relative to ferromagnetic fcc Co (lower in r²SCAN+rVV10 than its usual form), bcc Ta and trigonal Se.", "Our list of phases has no other structure of this formula, so none was compared.", "Without a U, r²SCAN+rVV10 can turn an insulating sulfide or selenide with moments into a metal, as r²SCAN did GaV₄S₈ in our tests, though most such metals had no gap in HSE06 either.", "r²SCAN+rVV10 can give a metal moments that are too large, or that the real one lacks, and can choose the wrong order."], "caution": "Some of these results are doubtful; see the notes after them.", "values": {"formation_energy_eV_per_atom": -0.701, "energy_above_hull_meV_per_atom": 58, "cohesive_energy_eV_per_atom": 4.91, "band_gap_eV": 0.0, "states_at_fermi_level_per_eV_per_atom": 0.18, "unenhanced_sommerfeld_coefficient_mJ_per_K2_per_mol_of_atoms": 0.42, "density_g_per_cm3": 7.52, "volume_Å3_per_atom": 21.96, "magnetic_order": "ferromagnetic", "kind_of_order_is_decided_in_this_method": false, "net_moment_μB_per_formula_unit": 0.81, "formation_energy_with_spin_orbit_eV_per_atom": -0.699, "band_gap_with_spin_orbit_eV": 0.0, "states_at_fermi_level_with_spin_orbit_per_eV_per_atom": 0.18, "dimensions_of_bonding": 2, "is_polar": false, "nearest_neighbours_Å": {"Co–Se": 2.33, "Ta–Se": 2.59}, "neighbours": {"Co": "4 Se (2 at 2.33 and 2 at 2.35 Å) and 2 Ta at 3.18 Å [CoSe₄ square]", "Ta": "7 Se at 2.59 to 2.73 Å and 1 Co at 3.18 Å", "Se1": "1 Co at 2.35 Å and 2 Ta at 2.60 and 2.62 Å", "Se2": "1 Co at 2.33 Å and 2 Ta at 2.59 and 2.61 Å", "Se3": "3 Ta (1 at 2.62, 1 at 2.63 and 1 at 2.73 Å)"}, "shortest_distances_of_other_pairs_Å": {"Co–Co": 3.38, "Ta–Ta": 3.38}, "lowest_mixture_of_other_formulas": [{"formula": "CoTaSe4", "space_group": "Pmn2_1", "share_of_atoms": 0.667, "formation_energy_eV_per_atom": -0.67, "structure_is_by_analogy": true}, {"formula": "TaSe2", "space_group": "P6_3/mmc", "share_of_atoms": 0.333, "formation_energy_eV_per_atom": -0.938, "structure_is_from": "the Materials Project"}], "energy_above_that_mixture_meV_per_atom": 58}, "structure": {"cell": {"a": 3.38, "b": 6.536, "c": 9.415, "alpha": 79.57, "beta": 81.47, "gamma": 76.4}, "sites": [["Co", "1a", 0, 0, 0], ["Ta", "2i", 0.3043, 0.0681, 0.2882], ["Se", "2i", 0.0354, 0.2187, 0.7733], ["Se", "2i", 0.2243, 0.7031, 0.8814], ["Se", "2i", 0.3343, 0.7803, 0.5376]], "relaxed_in": "r²SCAN+rVV10", "before_relaxation": {"source": "a calculated one from the Alexandria database", "space_group": "C2/m", "cell": {"a": 14.026, "b": 3.382, "c": 11.016, "beta": 122.96}, "sites": [["Co", "2a", 0, 0, 0], ["Ta", "4i", 0.326, 0, 0.7134], ["Se", "4i", 0.0092, 0, 0.2192], ["Se", "4i", 0.1987, 0, 0.124], ["Se", "4i", 0.3329, 0, 0.4685]]}}, "notes_on_the_results": {"notes": ["DFT reaches this structure both by itself and after a learned potential has taken the relaxation's first steps. No distortion of lower symmetry was looked for, except any that an order of spins or orbitals brings, so the crystal may be unstable against one.", "The crystal's relaxation began in space group C2/m with 9 atoms in the primitive cell, and didn't keep that symmetry.", "Through its 4 Se, Co shares edges with 4 Ta. Through its 7 Se, Ta shares faces with 2 Ta, and edges with 2 Co and 2 Ta.", "The strongest bonds, judged by their lengths, form layers, and the shortest contact between those is Se–Se at 3.50 Å.", "The magnetic order is undecided, since an order that lay near or below parallel spins in rougher runs has no final run on this structure."]}, "run_times": {"relaxation_and_ground_state": ["The learned potential PET-OMat, first guess at the structure, which DFT may not use (9 atoms): 15 s on 4 vCPUs (AMD EPYC).", "r²SCAN+rVV10 single point, 2 runs (9 atoms, 48 k-points, spin-polarised): 27 to 39 s each on 4 vCPUs (Intel Xeon).", "r²SCAN+rVV10 single point, 26 runs: from 7 s (9 atoms, 240 k-points, spin-polarised, light settings) to 95 s (36 atoms, 60 k-points, spin-polarised, light settings) on 16 vCPUs, summing to 11 min.", "r²SCAN+rVV10 relaxation, 13 runs (spin-polarised): from 6 s (9 atoms, 108 k-points, 2 steps) to 7.2 min (36 atoms, 60 k-points, 9 steps) on 16 vCPUs, summing to 28 min.", "r²SCAN+rVV10 single point with band energies (9 atoms, 480 k-points, bands at 619 k-points, spin-polarised): 49 s on 16 vCPUs (AMD EPYC).", "r²SCAN+rVV10 single point with density of states (9 atoms, 108 k-points, 864-point k-mesh for the density of states, spin-polarised): 26 s on 16 vCPUs (Intel Xeon).", "r²SCAN+rVV10+SOC single point with density of states (9 atoms, 108 k-points, 864-point k-mesh for the density of states): 1.9 min on 16 vCPUs (AMD EPYC).", "Together these used 11 vCPU-hours."]}}